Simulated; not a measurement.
{"film": "amorphous Ga–Zn oxide (Ga:Zn = 5:1)", "defect": "one added H", "method": "Plane-wave PAW DFT in VASP 6.6.1, with the potentials In_d, Ga_d_GW, Zn, O and H, at 450 eV, in a periodic amorphous cell of about 72 metal atoms, made self-consistent at the one k-point (¼, ¼, ¼). Each run begins with a rough one in PBEsol, which in a charged cell gives a BRMIX warning, as it starts from neutral atoms. Every run is a single point at a structure that r²SCAN relaxed in our DFT code, in a cell that a learned potential had quenched. A defect's structure is a minimum from a search about one site. It needn't be the lowest there, nor its charge the stable one. The cell has one defect for about 100 O, and a uniform background cancels any charge. Its O are matched to the perfect film's by the least movement, which also names any vacant site, and a distance from the defect is from the nearest of that site and its H. r²SCAN and LAK are meta-GGAs, and HSE06 is a screened hybrid. A quadrupole coupling, as NMR sees it, is C_Q = eQV_zz/h, where V_zz is the largest principal value in size of the electric field gradient at the nucleus, with the atoms at rest and no spin. η is that tensor's asymmetry, from 0 to 1, and near 1 the sign of C_Q means little. Q is 2.85783 for ²H, −25.58 for ¹⁷O, 772 for ¹¹⁵In, 107 for ⁷¹Ga and 122 for ⁶⁷Zn, in mb (Pyykkö, Mol. Phys. 116, 1328, 2018), the last good to 8%. The cores are frozen, so their polarisation is left out. The atoms described are any H, any hydroxyl's O, the nearest metal to any H on metal and, where electrons are trapped, the nearby metal or pair of metals whose spheres gain most s electrons in r²SCAN. Beside an H, those must also match the metals that hold the electrons in our DFT code. If that leaves no O or no metal, the most changed one is added, which is that within 4 Å whose 1s level the defect moves most, up or down. In, Ga and Zn count as bonded to O within 2.65, 2.35 and 2.5 Å, and to H within 2.45, 2.2 and 2.25, and H to O within 1.3.", "film's_making": "The film is modelled by 8 cubic, periodic and stoichiometric cells of 174 atoms, with no surface and no hydrogen of their own. A learned potential cooled each from a melt, at 10 K/ps from 1,900 to 700 K, at no pressure. r²SCAN relaxed the cells to zero pressure, though a cube keeps a shear stress of about 1 GPa, and aged them: it put a vacancy (neutral, and +2) or a proton at each O, or a hydride beside each metal atom, relaxed, undid that and relaxed again, and kept any form that was over 0.04 eV lower with no O–O or metal–metal bond. A wider search can still find lower ones. A sputtered or ALD film isn't made so, and its structure may differ.", "known_errors": "Against PySCF's r²SCAN with all electrons in 11 small molecules, the gradients at In, Ga and Zn were on average 10 to 12% too small with the usual potentials, and 2 to 4% with semicore ones, which free the next s and p shells. With either they were about 4% too small at O, and 3% too large at H. In four cells of amorphous InGaZnO₄, semicore potentials raised In's by 10%, Ga's by 9% and Zn's by 4%. No value here is corrected for that. In five defects' cells with the usual potentials, a cutoff of 600 eV or four k-points moved an element's in r²SCAN by under 1% on average. No larger cell was tried, and no second code has repeated a film.", "lab_check": "Against seven measured couplings of Zn, Ga and O in crystalline oxides and hydroxides, r²SCAN's median miss was 20%, which misses our bar of 15%, LAK's 20% and HSE06's 18%. r²SCAN's were 20 to 26% too small at three Ga, 43% at the one Zn, and up to 17% too large at three O. With semicore potentials, which we tried afterwards, its median miss was 18%. We found none at In or H, or in a film.", "series": "Quadrupole couplings: added H atoms in amorphous Ga–Zn oxide (Ga:Zn = 5:1)", "cell": {"name": "cell 4, site 130", "atoms_with_no_defect": "Ga60 Zn12 O102", "side_Å": 12.78, "film's_density_g/cm³": 5.2}, "charge": "−1", "hydrogen_is": "a hydroxyl", "atoms_within_4_Å_of_the_defect_or_described_below,_by_their_numbers_in_this_cell,_xyz_in_Å": "H 174: 0.00 0.00 0.00; O 119: -0.43 0.82 0.28; O 143: -1.71 -1.68 0.36; O 74: 1.18 -0.48 -2.06; O 130: 2.16 1.22 0.32; Ga 27: -0.79 2.01 -1.31; Zn 64: -2.35 0.23 1.14; O 140: -1.71 0.48 -2.00; Ga 55: 0.84 2.27 1.14; Zn 66: -0.60 -1.16 -2.45; Ga 44: 2.20 1.06 -1.66; O 117: 1.58 -1.10 2.30; O 90: 0.83 2.20 -2.22; Ga 3: 2.88 0.01 1.50; O 122: 1.11 -3.08 0.21; Ga 23: -0.69 -3.17 0.52; O 76: -0.22 3.32 0.06; O 151: -0.33 2.42 2.54; Ga 4: -3.15 -1.76 -0.83; Ga 24: -2.16 2.61 1.81; O 110: -2.19 -2.26 -2.30; O 102: -3.92 -0.26 -0.14; Ga 45: 2.09 -2.87 1.77", "about_this_form": ["Its H is bonded as at charge +1, and metals nearby trap the two further electrons. Except in Ga-rich films with no In, such forms nearly always lie over their site's form at +1 in HSE06, even with the Fermi level at the conduction edge."], "nuclei": [{"nucleus": "²H of atom 174", "is": "a hydroxyl's H", "neighbours_(and_how_many_O_each_metal_has)": "nearest O at 0.967 and 2.42 Å; its O has Ga at 2.01 Å (5 O), Ga at 2.11 Å (5 O), Zn at 2.19 Å (4 O)", "C_Q_MHz": {"r²SCAN": 0.295, "LAK": 0.296, "HSE06": 0.298}, "η": {"r²SCAN": 0.01, "LAK": 0.01, "HSE06": 0.02}}, {"nucleus": "¹⁷O of atom 119", "is": "a hydroxyl's O", "neighbours_(and_how_many_O_each_metal_has)": "Ga at 2.01 Å (5 O), Ga at 2.11 Å (5 O), Zn at 2.19 Å (4 O); H at 0.967 Å", "from_the_defect_Å": 0.97, "in_the_perfect_film": "Ga at 1.84 Å (5 O), Ga at 1.86 Å (4 O), Zn at 1.93 Å (4 O)", "moved_from_there_Å": 1.96, "in_the_perfect_film_in_r²SCAN": {"C_Q_MHz": 5.19, "η": 0.27}, "C_Q_MHz": {"r²SCAN": -6.37, "LAK": -6.64, "HSE06": -6.41}, "η": {"r²SCAN": 0.29, "LAK": 0.28, "HSE06": 0.28}}, {"nucleus": "⁷¹Ga of atom 24", "is": "a metal with a share of the trapped electrons", "neighbours": "O at 1.92, 1.98 and 2.09 Å; nearest metal Zn at 2.47 Å", "from_the_defect_Å": 3.84, "in_the_perfect_film": "O at 1.84, 1.85, 1.87, 1.97 and 2.03 Å; nearest metal Ga at 2.80 Å", "moved_from_there_Å": 0.74, "s_electrons_gained_in_r²SCAN": 0.23, "in_the_perfect_film_in_r²SCAN": {"C_Q_MHz": -8.6, "η": 0.85}, "C_Q_MHz": {"r²SCAN": -33.8, "LAK": -35.1, "HSE06": -34.9}, "η": {"r²SCAN": 0.67, "LAK": 0.64, "HSE06": 0.64}}], "other_atoms_within_4_Å": {"columns": "the atom (and its neighbours), its distance from the defect in Å, C_Q in MHz in the perfect film in r²SCAN, the same here in r²SCAN, LAK and HSE06, and η here in r²SCAN", "rows": ["O 143 (Ga2Zn) 2.42 4.17 4.56 4.32 4.71 0.82", "O 74 (Ga2Zn) 2.42 4.68 4.88 4.53 5.07 0.52", "O 130 (Ga3) 2.51 5.20 6.28 5.95 6.46 0.36", "Ga 27 (5 O, was 4 O) 2.53 9.1 11.7 11.7 12.0 0.51", "Zn 64 (4 O) 2.62 20.4 -14.8 -15.8 -15.9 0.14", "O 140 (Ga2Zn) 2.67 5.30 4.89 4.60 5.02 0.50", "Ga 55 (5 O) 2.68 -21.2 -18.6 -18.7 -19.4 0.72", "Zn 66 (4 O) 2.78 45.1 44.6 45.7 44.9 0.41", "Ga 44 (5 O) 2.95 11.5 -22.3 -22.5 -23.0 0.33", "O 117 (Ga3) 3.00 5.49 5.37 5.03 5.56 0.26", "O 90 (Ga3) 3.23 4.31 5.12 4.79 5.32 0.16", "Ga 3 (4 O) 3.25 13.1 12.7 12.7 13.3 0.61", "O 122 (Ga2Zn) 3.28 5.80 5.77 5.33 5.97 0.42", "Ga 23 (4 O) 3.29 15.8 16.3 16.3 16.8 0.82", "O 76 (Ga3) 3.33 4.61 4.57 4.36 4.71 0.56", "O 151 (Ga3) 3.52 5.15 5.89 5.55 6.07 0.04", "Ga 4 (4 O) 3.70 -30.7 -25.9 -26.0 -26.9 0.87", "O 110 (Ga2Zn) 3.90 5.75 5.82 5.49 5.96 0.26", "O 102 (Ga2Zn) 3.93 -4.02 3.94 3.61 4.13 0.85", "Ga 45 (4 O) 3.97 30.9 28.8 29.0 29.5 0.47"]}, "run_times": ["r²SCAN ground state, with core levels and field gradients, in VASP, 2 runs (174 to 175 atoms): 416 to 527 s each on 16 vCPUs (Intel Xeon).", "LAK ground state, with core levels and field gradients, in VASP (175 atoms): 847 s on 16 vCPUs (AMD EPYC).", "HSE06 ground state, with core levels and field gradients, in VASP (175 atoms): 3,683 s on 16 vCPUs (AMD EPYC)."]}